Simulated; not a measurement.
{"formula": "Ti2RhPt6", "space_group": "C2/m", "property": "relaxed structure and formation energy", "method": {"name": "r²SCAN", "program": "our DFT code", "known_error": "On alloys and other crystals with few anions or none in our tests, it missed measured formation enthalpies by 0.05 eV per atom and volumes by 1.5% on average. Its competing phases and elements may have used any of our builds. Put on one zero, their energies agreed within 0.13 meV per atom in nine of ten, but about one magnetic run in fifty ended in another state."}, "notes": ["A learned potential took the relaxation's first steps, and DFT finished it. No distortion of lower symmetry was looked for, except any that an order of spins or orbitals brings, so the crystal may be unstable against one.", "The values with spin–orbit coupling rest on a further run, with no atom moved. All the others leave it out. In our tests on six compounds, our DFT code and VASP differed by 0.01 eV per atom on average in the coupling's effect on the formation energy.", "The hull is built from a list of measured and predicted phases of these elements, in the same method. Most of those were relaxed by a learned potential and then loosely by DFT, which in a few left the potential's cell as it was.", "In our tests the cohesive energies of 22 transition metals missed by 0.4 eV per atom on average, and a compound carries its elements' errors in proportion.", "The states at the Fermi level are averaged over about 0.1 eV.", "A label such as Pt1 counts that element's sites, in the structure's order.", "The formation energy is relative to ω-Ti (lower in r²SCAN than its usual form), fcc Rh and fcc Pt.", "Our list of phases has no other structure of this formula, so none was compared."], "structure": {"cell": {"a": 11.869, "b": 3.84, "c": 6.238, "beta": 108.26}, "sites": [["Ti", "4i", 0.4429, 0, 0.6816], ["Rh", "2a", 0, 0, 0], ["Pt", "4i", 0.1027, 0, 0.6655], ["Pt", "4i", 0.2167, 0, 0.3388], ["Pt", "4i", 0.3335, 0, 0.9899]], "relaxed_in": "r²SCAN", "before_relaxation": {"source": "a calculated one from the Alexandria database", "space_group": "C2/m", "cell": {"a": 11.95, "b": 3.878, "c": 6.269, "beta": 108.36}, "sites": [["Ti", "4i", 0.4429, 0, 0.6808], ["Rh", "2a", 0, 0, 0], ["Pt", "4i", 0.1031, 0, 0.665], ["Pt", "4i", 0.2172, 0, 0.3387], ["Pt", "4i", 0.3337, 0, 0.9903]]}}, "values": {"formation_energy_eV_per_atom": -0.763, "energy_above_hull_meV_per_atom": 67, "cohesive_energy_eV_per_atom": 6.2, "band_gap_eV": 0.0, "states_at_fermi_level_per_eV_per_atom": 0.72, "unenhanced_sommerfeld_coefficient_mJ_per_K2_per_mol_of_atoms": 1.69, "density_g_per_cm3": 16.84, "volume_Å3_per_atom": 15.0, "magnetic_order": "none", "formation_energy_with_spin_orbit_eV_per_atom": -0.746, "band_gap_with_spin_orbit_eV": 0.0, "states_at_fermi_level_with_spin_orbit_per_eV_per_atom": 0.71, "dimensions_of_bonding": 3, "is_polar": false, "nearest_neighbours_Å": {"Ti–Pt": 2.64, "Pt–Pt": 2.66, "Ti–Rh": 2.69}, "neighbours": {"Ti": "9 Pt at 2.64 to 2.86 Å, 2 Rh at 2.69 Å and 1 Ti at 2.98 Å [cuboctahedron]", "Rh": "4 Ti at 2.69 Å and 8 Pt (2 at 2.73, 4 at 2.74 and 2 at 2.77 Å) [cuboctahedron]", "Pt1": "7 Pt at 2.66 to 2.88 Å, 4 Ti (2 at 2.72 and 2 at 2.82 Å) and 1 Rh at 2.73 Å [cuboctahedron]", "Pt2": "3 Ti (2 at 2.67 and 1 at 2.86 Å), 8 Pt at 2.71 to 2.92 Å and 1 Rh at 2.77 Å [cuboctahedron]", "Pt3": "2 Ti at 2.64 and 2.80 Å, 8 Pt at 2.74 to 2.92 Å and 2 Rh at 2.74 Å [cuboctahedron]"}, "shortest_distances_of_other_pairs_Å": {"Rh–Rh": 3.84}, "lowest_mixture_of_other_formulas": [{"formula": "Ti2RhPt5", "space_group": "Pbam", "share_of_atoms": 0.808, "formation_energy_eV_per_atom": -0.917, "structure_is_from": "Alexandria"}, {"formula": "TiPt8", "space_group": "I4/mmm", "share_of_atoms": 0.182, "formation_energy_eV_per_atom": -0.487, "structure_is_from": "the Materials Project"}, {"formula": "Rh", "share_of_atoms": 0.01}], "energy_above_that_mixture_meV_per_atom": 67}, "notes_on_the_results": {"notes": ["No lower state came from starting with parallel or opposed spins."]}, "run_times": {"relaxation_and_ground_state": ["The learned potential PET-MAD, first guess at the structure, which DFT may not use (9 atoms): 12 s on 4 vCPUs (AMD EPYC).", "Our DFT code, r²SCAN single point, 9 runs (9 atoms): from 9 s (240 k-points, light settings) to 48 s (243 k-points, spin-polarised, light settings) on 4 vCPUs, summing to 2.8 min.", "Our DFT code, r²SCAN single point, 5 runs: from 14 s (9 atoms, 784 k-points) to 33 s (18 atoms, 144 k-points, spin-polarised, light settings) on 16 vCPUs (AMD EPYC), summing to 1.9 min.", "Our DFT code, r²SCAN relaxation (9 atoms, 288 k-points, 6 steps): 12 s on 16 vCPUs (AMD EPYC).", "Our DFT code, r²SCAN single point with band energies (9 atoms, 360 k-points, bands at 463 k-points): 18 s on 16 vCPUs (AMD EPYC).", "Our DFT code, r²SCAN single point with density of states (9 atoms, 196 k-points, 1,568-point k-mesh for the density of states): 10 s on 16 vCPUs (AMD EPYC).", "Our DFT code, r²SCAN+SOC single point with density of states (9 atoms, 196 k-points, 1,568-point k-mesh for the density of states): 51 s on 16 vCPUs (AMD EPYC).", "Together these used 67 vCPU-minutes."]}}